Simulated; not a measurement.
{"series": "The residual resistivity of CoSi2 (fluorite) with Ar on sites of Co", "what_changes": "their number", "about": "These values are gathered from the members' own records, and the series may have further members that aren't given here. A pair of members is compared in the methods that have both. The methods disagree on it if two put it in opposite orders, each by more than any stated margin, and it's otherwise too close to tell if one is within that margin. Signs are counted likewise. A percentage is null where the mean size is within the margin. Agreement between methods doesn't show that they're right.", "quantities": [{"quantity": "the residual resistivity, in µΩ·cm", "methods_and_checks": ["The Kubo–Greenwood formula on plane-wave DFT in VASP, with our own extrapolation from an added scattering rate η to none, in three random supercells of about 200 sites, with their atoms at rest after relaxations by a learned potential and then PBEsol. The cells' scatter leaves a value unsure by several per cent or more, in all the methods alike, so close members' order is unsure. We didn't calculate whether a crystal would hold so much disorder. We compared about 680 of our results with about 3 defects for each 100 sites, in PBEsol, with the dilute limit by another method and program, which they needn't match exactly. In hosts with ample carriers, about 530 defects with no spin gave a median of 0.99 times that limit, with four fifths between 0.78 and 1.22 times, and all between 0.3 and 2.5. Another 70 weak scatterers, whose limit is under 5 µΩ·cm, gave 0.8 to 2.3 times, and 34 that were run with spin 0.2 to 1.9. In semimetals and other hosts with few carriers, 46 gave 0.1 to 3.3 times. That leaves out the cases that we call unresolved and ten whose guests lay in another place, and no larger amount was compared. The functionals share these errors, so their spread is no bound on them. This method narrowly passed its lab check on crystals. r²SCAN (or PBEsol, for three with moments) was off by a factor of 1.32 on average, where our limit for passing is 1.35, against the measured residual resistivities of 21 crystals with 2 to 26% of vacancies or solutes. It gave 0.6 to 1.3 times the measured value, but 3.5 times for one nitride whose perfect crystal is unstable. It put in the right order all ten pairs that differ only in amount, and whose measured values differ by over 20%. None had interstitials or exchanged atoms, and none was of NiAl, TiN, Ru, Mo, Rh or Ir."], "members": [{"member": "2.9 for each 100 of all its sites, which is 9% of its Co sites", "note": "In the relaxation up to 14 of a cell's atoms on sites moved by over 0.6 Å, so many of its defects may have changed their form, and the name says only how they began.", "r²SCAN": 91.5, "PBEsol": 89.4, "LDA": 88.9}, {"member": "5.8 for each 100 of all its sites, which is 17% of its Co sites", "note": "In the relaxation up to 41% of a cell's atoms on sites moved by over 0.6 Å, so the lattice has partly rebuilt itself, and the name says only how it began. A cell changed its shape by 9%, which a film's surroundings might not allow.", "r²SCAN": 281.0, "PBEsol": 258.0, "LDA": 254.0}], "agreement": {"margin": 2.0, "all methods": {"on_each_member's_sign": {"agree": 2, "disagree": 0}, "on_each_pair's_order": {"agree": 1, "disagree": 0}}, "PBEsol against r²SCAN": {"on_each_member's_sign": {"agree": 2, "disagree": 0}, "on_each_pair's_order": {"agree": 1, "disagree": 0}, "mean_difference": -12.5, "mean_absolute_difference_as_percent_of_the_mean_size": 6.7, "mean_absolute_difference_in_changes_between_members_as_percent_of_their_mean_size": 11.0}, "LDA against r²SCAN": {"on_each_member's_sign": {"agree": 2, "disagree": 0}, "on_each_pair's_order": {"agree": 1, "disagree": 0}, "mean_difference": -14.8, "mean_absolute_difference_as_percent_of_the_mean_size": 7.9, "mean_absolute_difference_in_changes_between_members_as_percent_of_their_mean_size": 12.9}}}]}